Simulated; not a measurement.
{"formula": "Mn3F10", "space_group": "P-1", "property": "relaxed structure and formation energy", "method": {"name": "r²SCAN+U (U = 1.7 eV on Mn)", "program": "dft", "known_error": "On oxides and halides with a U in our tests, it missed measured formation enthalpies by 0.03 eV per atom and volumes by 1% on average. Its competing phases and elements may have used any of our builds. Put on one zero, their energies agreed within 0.13 meV per atom in nine of ten, but about one magnetic run in fifty ended in another state."}, "notes": ["A learned potential took the relaxation's first steps, and DFT finished it. No distortion of lower symmetry was looked for, except any that an order of spins or orbitals brings, so the crystal may be unstable against one.", "The hull is built from a list of measured and predicted phases of these elements, in the same method. Most of those were relaxed by a learned potential and then loosely by DFT, which in a few left the potential's cell as it was.", "The energies of the metals with a U, and of O₂, F₂ and Cl₂, each have a shift that is fitted to measured formation enthalpies.", "In our tests on fluorides of Cr and Co, the method favoured the metal's higher valence by about 0.2 eV per metal atom, which bears on the energy above the hull.", "A label such as Mn1 counts that element's sites, in the structure's order.", "The formation energy is relative to Mn's fitted energy and F₂'s fitted energy.", "Its gap is called direct or indirect in the zone of the magnetic cell, which is twice as large as the crystal's primitive cell and folds its bands.", "In our tests on five chlorides and bromides, the gap in r²SCAN with a U was up to 1.5 eV too narrow. We have tested no fluoride, whose gap may be several eV too narrow.", "r²SCAN+U can choose the wrong magnetic order, or give one to a crystal that really has none."], "caution": "Some of these results are doubtful; see the notes after them.", "structure": {"cell": {"a": 6.231, "b": 7.494, "c": 9.498, "alpha": 111.33, "beta": 108.66, "gamma": 92.2}, "sites": [["Mn", "2i", 0.0688, 0.4845, 0.662], ["Mn", "2i", 0.1933, 0.0288, 0.8817], ["Mn", "2i", 0.2547, 0.9845, 0.4941], ["F", "1a", 0, 0, 0], ["F", "1d", 0.5, 0, 0], ["F", "2i", 0.0081, 0.2057, 0.5456], ["F", "2i", 0.0945, 0.5471, 0.2318], ["F", "2i", 0.1142, 0.9648, 0.2867], ["F", "2i", 0.1149, 0.7472, 0.759], ["F", "2i", 0.1952, 0.507, 0.508], ["F", "2i", 0.2519, 0.2767, 0.9776], ["F", "2i", 0.3314, 0.0245, 0.7079], ["F", "2i", 0.3284, 0.4686, 0.7847], ["F", "2i", 0.5123, 0.8223, 0.4625]], "relaxed_in": "r²SCAN+U (U = 1.7 eV on Mn)", "before_relaxation": {"source": "a calculated one from the Materials Project", "space_group": "P-1", "cell": {"a": 6.278, "b": 7.673, "c": 9.704, "alpha": 110.95, "beta": 108.63, "gamma": 92.04}, "sites": [["Mn", "2i", 0.0784, 0.4828, 0.6628], ["Mn", "2i", 0.19, 0.0218, 0.8775], ["Mn", "2i", 0.2574, 0.9923, 0.4971], ["F", "1a", 0, 0, 0], ["F", "1d", 0.5, 0, 0], ["F", "2i", 0.0094, 0.2036, 0.5508], ["F", "2i", 0.0781, 0.5397, 0.2222], ["F", "2i", 0.1251, 0.9826, 0.2923], ["F", "2i", 0.1301, 0.744, 0.7583], ["F", "2i", 0.1932, 0.5018, 0.5012], ["F", "2i", 0.2369, 0.2697, 0.9644], ["F", "2i", 0.3352, 0.0207, 0.7073], ["F", "2i", 0.3481, 0.4643, 0.7773], ["F", "2i", 0.4999, 0.8193, 0.4559]]}}, "values": {"formation_energy_eV_per_atom": -2.555, "energy_above_hull_meV_per_atom": 89, "band_gap_eV": 0.33, "gap_is_direct": false, "least_direct_gap_eV": 0.45, "density_g_per_cm3": 3.06, "volume_Å3_per_atom": 14.82, "magnetic_order": "antiferromagnetic", "kind_of_order_is_decided_in_this_method": true, "net_moment_μB_per_formula_unit": 0.0, "dimensions_of_bonding": 3, "is_polar": false, "nearest_neighbours_Å": {"Mn–F": 1.7}, "neighbours": {"Mn1": "6 F at 1.70 to 1.93 Å [MnF₆ octahedron, uneven bonds, angles 77 to 99°]", "Mn2": "6 F (1 at 1.71, 3 at 1.95 and 2 at 2.08 Å) [MnF₆ octahedron, uneven bonds, angles 84 to 106°]", "Mn3": "6 F at 1.83 to 2.33 Å [MnF₆ octahedron, uneven bonds, angles 80 to 105°]", "F1, F2 and F6": "2 Mn at 1.81 to 1.95 Å (174 to 180° apart)", "F3": "3 Mn (1 at 1.93, 1 at 1.97 and 1 at 2.33 Å, the nearest two 129° apart)", "F4, F8 and F10": "1 Mn at 1.70 to 1.71 Å", "F5 and F9": "2 Mn (1 at 1.83 and 1 at 2.08 Å) (143 to 145° apart)", "F7": "2 Mn at 1.92 Å (103° apart)", "F11": "2 Mn at 1.84 and 2.08 Å (100° apart)"}, "shortest_distances_of_other_pairs_Å": {"Mn–Mn": 3.02}, "lowest_mixture_of_other_formulas": [{"formula": "MnF3", "space_group": "C2/c", "share_of_atoms": 0.615, "formation_energy_eV_per_atom": -2.774, "structure_is_from": "the Materials Project"}, {"formula": "MnF4", "space_group": "I4_1/a", "share_of_atoms": 0.385, "formation_energy_eV_per_atom": -2.434, "structure_is_from": "the Materials Project"}], "energy_above_that_mixture_meV_per_atom": 89}, "notes_on_the_results": {"notes": ["Through its 6 F, Mn1 shares an edge with 1 Mn, and corners with 3 Mn (Mn–F–Mn 129 to 174°). Through its 6 F, Mn2 shares corners with 5 Mn (Mn–F–Mn 143 to 180°). Through its 6 F, Mn3 shares edges with 2 Mn, and corners with 4 Mn (Mn–F–Mn 129 to 145°).", "No other structure of this formula was found to lie lower.", "Occupations of the d shells' natural orbitals, out of 1 for each spin, with U = 1.7 eV on Mn: Mn1, majority 0.99 × 3, 0.42, 0.37 and minority 0.31, 0.26, 0.18, 0.15, 0.14; Mn2, majority 0.99 × 3, 0.95, 0.38 and minority 0.20, 0.11, 0.10, 0.09, 0.05; Mn3, majority 0.99 × 3, 0.98, 0.41 and minority 0.20, 0.11, 0.09, 0.07, 0.04.", "The electrons with a U may settle in several states, and this is the lowest that a search found in this cell."]}, "run_times": {"relaxation_and_ground_state": ["The learned potential PET-OMat, first guess at the structure, which DFT may not use (26 atoms): 9 s on 4 vCPUs (AMD EPYC).", "r²SCAN+U single point, 70 runs (spin-polarised): from 12 s (52 atoms, 8 k-points, light settings) to 52 s (26 atoms, 128 k-points) on 16 vCPUs, summing to 28 min.", "r²SCAN+U search for the lowest filling of the orbitals (26 atoms, 8 k-points, spin-polarised, light settings): 1.9 min on 4 vCPUs (AMD EPYC).", "r²SCAN+U search for the lowest filling of the orbitals (52 atoms, 6 k-points, spin-polarised, light settings): 28 s on 16 vCPUs (AMD EPYC).", "r²SCAN+U relaxation, 3 runs (spin-polarised, 7 steps): from 40 s (26 atoms, 48 k-points) to 2.9 min (52 atoms, 56 k-points) on 16 vCPUs (AMD EPYC), summing to 4.3 min.", "r²SCAN+U single point with band energies, 2 runs (52 atoms, 56 k-points, spin-polarised): 90 s (bands at 46 k-points) and 2.6 min (bands at 133 k-points) on 16 vCPUs (AMD EPYC).", "Together these used 10 vCPU-hours."]}}